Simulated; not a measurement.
{"series": "Wet etching by peracetic acid, as an oxidant, with 3 further water molecules: Si(OH)–GeH₃, with SiH₃ or GeH₃ on the centre", "what_changes": "the number of GeH₃ groups on the centre", "about": "These values are gathered from the members' own records, and the series may have further members that aren't given here. A pair of members is compared in the methods that have both. The methods disagree on it if two put it in opposite orders, each by more than any stated margin, and it's otherwise too close to tell if one is within that margin. Signs are counted likewise. A percentage is null where the mean size is within the margin. Agreement between methods doesn't show that they're right.", "quantities": [{"quantity": "the free-energy barrier at 25 °C, in kJ/mol, as the largest rise from the separate reactants, their complex or an intermediate", "methods_and_checks": ["Each cluster is a free molecule, whose name gives the bond that breaks after a dash, or as atoms 1 and 2 of its SMILES, and one step's rate isn't a film's etch rate. The functionals' values are def2-TZVPD single points by PySCF 2.15.1, in SMD water unless another continuum is named, on B3LYP-D4's structures, which a learned potential proposed, and with B3LYP-D4's vibrations. Any CCSD(T) is Psi4 1.11's DLPNO, with MP2's correction to the basis limit and ωB97M-V's solvation. The separate reactants are the cluster alone, and the etchant with its waters, each at 1 mol/L but for water, which is pure. Every method's barrier is along the path whose top is the lowest found by ωB97M-V, though it may start from a minimum beside that path, and every method's highest free energy is on that same path, which needn't be the lowest by the other methods. These calculations missed their check against measurements. ωB97M-V's barriers are 13 kJ/mol (17%) off on average for molecules in water, and order 49 of 53 clearly different pairs rightly, but its differences are about as far off as the measured ones are large. Against films' etch rates it's 27 kJ/mol (30%) off for Si, Ge and their compounds, and 44 (54%) too low for metals' oxides. It orders only 24 of 35 clear pairs of films rightly, and wrongly makes nitride faster than silica in dilute HF, and Ge slower than Si in H₂O₂.", "In our oxidations by peroxides, ωB97M-V is on average 14 kJ/mol (about 12% of the barrier) above CCSD(T) at 100 highest saddles whose O–O is over 1.7 Å, by up to 49, but on average level with it at 292 shorter ones. So a barrier with a long O–O is probably too high, and its choice between two mechanisms with unlike O–O lengths is unreliable.", "The products' complex is the lowest oxidised form that was found, which may lie further steps beyond the last saddle."], "members": [{"member": "Si(SiH₃)₂(OH)–GeH₃", "note": "Oxidation in several steps.", "ωB97M-V": 88.1, "PBE0-D3(BJ)": 79.8, "r²SCAN-D4": 67.0, "LC-ωPBE-D3(BJ)": 105.4, "ωB97M-V in C-PCM": 95.1}, {"member": "Si(GeH₃)(SiH₃)(OH)–GeH₃", "note": "Oxidation in several steps. Its record lists a doubt.", "ωB97M-V": 87.5, "PBE0-D3(BJ)": 78.0, "LC-ωPBE-D3(BJ)": 106.7, "ωB97M-V in C-PCM": 93.2}, {"member": "Si(GeH₃)₂(OH)–GeH₃", "note": "Oxidation in several steps.", "ωB97M-V": 87.9, "PBE0-D3(BJ)": 78.7, "LC-ωPBE-D3(BJ)": 106.9, "ωB97M-V in C-PCM": 93.1}]}, {"quantity": "the path's highest free energy above the separate reactants at 25 °C, in kJ/mol", "methods_and_checks": ["Each cluster is a free molecule, whose name gives the bond that breaks after a dash, or as atoms 1 and 2 of its SMILES, and one step's rate isn't a film's etch rate. The functionals' values are def2-TZVPD single points by PySCF 2.15.1, in SMD water unless another continuum is named, on B3LYP-D4's structures, which a learned potential proposed, and with B3LYP-D4's vibrations. Any CCSD(T) is Psi4 1.11's DLPNO, with MP2's correction to the basis limit and ωB97M-V's solvation. The separate reactants are the cluster alone, and the etchant with its waters, each at 1 mol/L but for water, which is pure. Every method's barrier is along the path whose top is the lowest found by ωB97M-V, though it may start from a minimum beside that path, and every method's highest free energy is on that same path, which needn't be the lowest by the other methods. These calculations missed their check against measurements. ωB97M-V's barriers are 13 kJ/mol (17%) off on average for molecules in water, and order 49 of 53 clearly different pairs rightly, but its differences are about as far off as the measured ones are large. Against films' etch rates it's 27 kJ/mol (30%) off for Si, Ge and their compounds, and 44 (54%) too low for metals' oxides. It orders only 24 of 35 clear pairs of films rightly, and wrongly makes nitride faster than silica in dilute HF, and Ge slower than Si in H₂O₂.", "In our oxidations by peroxides, ωB97M-V is on average 14 kJ/mol (about 12% of the barrier) above CCSD(T) at 100 highest saddles whose O–O is over 1.7 Å, by up to 49, but on average level with it at 292 shorter ones. So a barrier with a long O–O is probably too high, and its choice between two mechanisms with unlike O–O lengths is unreliable.", "The products' complex is the lowest oxidised form that was found, which may lie further steps beyond the last saddle."], "members": [{"member": "Si(SiH₃)₂(OH)–GeH₃", "ωB97M-V": 88.1, "PBE0-D3(BJ)": 79.8, "r²SCAN-D4": 67.0, "LC-ωPBE-D3(BJ)": 105.4, "ωB97M-V in C-PCM": 95.1}, {"member": "Si(GeH₃)(SiH₃)(OH)–GeH₃", "ωB97M-V": 87.5, "PBE0-D3(BJ)": 78.0, "LC-ωPBE-D3(BJ)": 106.7, "ωB97M-V in C-PCM": 93.2}, {"member": "Si(GeH₃)₂(OH)–GeH₃", "ωB97M-V": 87.9, "PBE0-D3(BJ)": 78.7, "LC-ωPBE-D3(BJ)": 106.9, "ωB97M-V in C-PCM": 93.1}]}, {"quantity": "the free energy of the whole reaction with the neutral reagent, between separate molecules with no explicit water at 25 °C, in kJ/mol", "methods_and_checks": ["Each cluster is a free molecule, whose name gives the bond that breaks after a dash, or as atoms 1 and 2 of its SMILES, and one step's rate isn't a film's etch rate. The functionals' values are def2-TZVPD single points by PySCF 2.15.1, in SMD water unless another continuum is named, on B3LYP-D4's structures, which a learned potential proposed, and with B3LYP-D4's vibrations. Any CCSD(T) is Psi4 1.11's DLPNO, with MP2's correction to the basis limit and ωB97M-V's solvation. The separate reactants are the cluster alone, and the etchant with its waters, each at 1 mol/L but for water, which is pure.", "Against eight measured equilibria, ωB97M-V's net reactions are 28 kJ/mol (109%) too favourable for the four in which HF replaces a borate's OH, and 6 (47%) off on average for the rest."], "members": [{"member": "Si(SiH₃)₂(OH)–GeH₃", "ωB97M-V": -447.8, "PBE0-D3(BJ)": -423.0, "r²SCAN-D4": -427.2, "LC-ωPBE-D3(BJ)": -442.1, "CCSD(T)": -450.7, "ωB97M-V in C-PCM": -442.9}, {"member": "Si(GeH₃)(SiH₃)(OH)–GeH₃", "ωB97M-V": -448.2, "PBE0-D3(BJ)": -423.3, "r²SCAN-D4": -427.6, "LC-ωPBE-D3(BJ)": -442.5, "CCSD(T)": -450.9, "ωB97M-V in C-PCM": -443.6}, {"member": "Si(GeH₃)₂(OH)–GeH₃", "ωB97M-V": -449.5, "PBE0-D3(BJ)": -424.2, "r²SCAN-D4": -428.7, "LC-ωPBE-D3(BJ)": -443.6, "CCSD(T)": -452.2, "ωB97M-V in C-PCM": -445.1}], "agreement": {"margin": 4.0, "all methods": {"on_each_member's_sign": {"agree": 3, "disagree": 0}, "on_each_pair's_order": {"agree": 0, "disagree": 0, "too_close_to_tell": 3}}, "PBE0-D3(BJ) against ωB97M-V": {"on_each_member's_sign": {"agree": 3, "disagree": 0}, "on_each_pair's_order": {"agree": 0, "disagree": 0, "too_close_to_tell": 3}, "mean_difference": 25.0, "mean_absolute_difference_as_percent_of_the_mean_size": 5.6, "mean_absolute_difference_in_changes_between_members_as_percent_of_their_mean_size": null}, "r²SCAN-D4 against ωB97M-V": {"on_each_member's_sign": {"agree": 3, "disagree": 0}, "on_each_pair's_order": {"agree": 0, "disagree": 0, "too_close_to_tell": 3}, "mean_difference": 20.7, "mean_absolute_difference_as_percent_of_the_mean_size": 4.6, "mean_absolute_difference_in_changes_between_members_as_percent_of_their_mean_size": null}, "LC-ωPBE-D3(BJ) against ωB97M-V": {"on_each_member's_sign": {"agree": 3, "disagree": 0}, "on_each_pair's_order": {"agree": 0, "disagree": 0, "too_close_to_tell": 3}, "mean_difference": 5.77, "mean_absolute_difference_as_percent_of_the_mean_size": 1.3, "mean_absolute_difference_in_changes_between_members_as_percent_of_their_mean_size": null}, "CCSD(T) against ωB97M-V": {"on_each_member's_sign": {"agree": 3, "disagree": 0}, "on_each_pair's_order": {"agree": 0, "disagree": 0, "too_close_to_tell": 3}, "mean_difference": -2.77, "mean_absolute_difference_as_percent_of_the_mean_size": 0.6, "mean_absolute_difference_in_changes_between_members_as_percent_of_their_mean_size": null}, "ωB97M-V in C-PCM against ωB97M-V": {"on_each_member's_sign": {"agree": 3, "disagree": 0}, "on_each_pair's_order": {"agree": 0, "disagree": 0, "too_close_to_tell": 3}, "mean_difference": 4.63, "mean_absolute_difference_as_percent_of_the_mean_size": 1.0, "mean_absolute_difference_in_changes_between_members_as_percent_of_their_mean_size": null}}}]}